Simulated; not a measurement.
{"formula": "Mg4Te3S", "space_group": "Pmn2_1", "property": "point defect", "of": {"defect": "Li on Mg's site", "site": ["Mg", "4b", 0.2308, 0.6783, 0.0009]}, "method": {"name": "DD-RSH-CAM supercell at one k-point, with the atoms held where r²SCAN+rVV10 left them after a search in PBEsol, and corrected for its size", "program": "VASP 6.6.1, with our DFT code for the band gap and the permittivities, and pydefect 0.10.1 for the correction", "known_error": "Four deep acceptors' levels were 0.4 to 1.2 eV deeper than measured."}, "notes": ["Only the nearest neighbours are listed, so longer bonds may be left out.", "The remaining notes are on the crystal's structure and ground state.", "The gap in r²SCAN+rVV10 is typically 20 to 30% too narrow, by our tests.", "With spin–orbit coupling a gap in r²SCAN+rVV10 is usually too narrow, so it needn't be nearer the real one than the gap without."], "caution": "Some of these results are doubtful; see the notes after them.", "structure": {"cell": {"a": 8.837, "b": 7.648, "c": 7.172}, "sites": [["Mg", "2a", 0, 0.1335, 0], ["Mg", "2a", 0, 0.8259, 0.4546], ["Mg", "4b", 0.2308, 0.6783, 0.0009], ["Te", "2a", 0, 0.1581, 0.6114], ["Te", "4b", 0.2481, 0.3301, 0.1127], ["S", "2a", 0, 0.8285, 0.1112]], "relaxed_in": "r²SCAN+rVV10", "starting_structure": "a calculated one from the Alexandria database"}, "values": {"host_band_gap_eV": 4.03, "stable_charges": [0, -1], "further_charges_may_be_stable": true, "transition_levels": [{"charges": "0/-1", "above_valence_band_eV": 0.93, "below_conduction_band_eV": 3.1}]}, "ground_state": {"method": "r²SCAN+rVV10", "program": "our DFT code", "energy_above_hull_meV_per_atom": 28, "magnetic_order": "none"}, "notes_on_the_results": {"notes": ["Charges from +1 to −1 were calculated, in a supercell of 48 atoms whose images lie 10.5 Å apart. There, at one mean-value k-point, away from Γ, VASP relaxed eleven defect structures with PBEsol, and then, with r²SCAN+rVV10, the best at each charge that the defect held. A relaxation stops, often at its first step in the second functional, once it is predicted to gain under 4 meV more in the first or 8 meV in the second, and that gain is counted. One that runs out of steps may have up to 50 meV left. The size correction (after Kumagai and Oba) uses a static permittivity of 7.1 to 7.6 by axis. Of three sites it is on the one that is lowest at a charge of −1, by 0.02 and 0.03 eV in PBEsol. Its other charges were started only there, and on another site its levels may differ.", "VASP then ran DD-RSH-CAM on three of the defect's structures and on the perfect cell, with the atoms held. Those are the states that were stable in r²SCAN or might become so, and the hybrid hasn't tested any other charge. The valence-band top is the perfect cell's highest level, moved by r²SCAN's step from its k-point to the true top, and the gap of 4.0 eV is DD-RSH-CAM's by our DFT code. These values leave out spin–orbit coupling, which narrows the ground state's gap by 0.18 eV. DD-RSH-CAM's share of exact exchange falls from 100% at short range to 21% at long range, which is the inverse of the crystal's electronic permittivity, and is half way between at 0.4 Å.", "As the Fermi level rises through the gap, the defect's charge goes from 0 to −1. (0/−1) lies 0.93 eV above the valence-band top and 3.10 eV below the conduction-band bottom. No positive state was found to be stable in the gap (but no starting structure put a second hole into the first one's distortion).", "Counting from the valence-band top, the study from r²SCAN+rVV10's energies, in HSE06's gap of 3.3 eV, has (0/−1) at 0.93 eV. That puts (0/−1) 2.41 eV below HSE06's conduction-band bottom. That study's energy at a charge of 0 isn't plain r²SCAN's, whose self-interaction tends to spread a carrier. The trapped hole's energy is taken from its orbital, as calculated in the same structure without that carrier.", "At a charge of −1, it has 1 S at 2.45 Å and 3 Te at 2.75 to 2.79 Å, where Mg had 1 S at 2.47 Å and 3 Te at 2.79 Å. At a charge of 0, with one unpaired electron and 62% of the atoms' spin on one Te, it has 1 S at 2.39 Å and 2 Te at 2.73 Å, where Mg had 1 S at 2.47 Å and 3 Te at 2.79 Å (of which 1 Te is now 3.38 Å away).", "With self-interaction taken out, the study in r²SCAN traps a hole 0.93 eV from the valence-band top, at a charge of 0. Methods can differ by half an eV or more on such a carrier, even on one structure.", "At a charge of +1 at least one starting structure didn't settle, or rearranged the whole cell, and is left out.", "The remaining notes are on the crystal's structure and ground state.", "Learned potentials relaxed some other structures of this formula and put them higher, and DFT didn't calculate them, so one may still be lower."]}, "run_times": {"this_property": ["Our DFT code, r²SCAN DFPT permittivity and Born charges with their ground state (16 atoms, 24 k-points, further k-points of its own for the field's response): 40 s on 16 vCPUs (AMD EPYC).", "Our DFT code, RPA@r²SCAN dielectric matrix at one q-point with its ground state (16 atoms, 2 k-points, 2,022 empty bands, 150 eV screening cutoff): 2.1 min on 16 vCPUs (AMD EPYC).", "Our DFT code, DD-RSH-CAM single point (16 atoms, 3×3×3 k-mesh): 2.4 min on 16 vCPUs (AMD EPYC).", "Our DFT code, DD-RSH-CAM's screened stand-in single point with band energies (16 atoms, 3×3×3 k-mesh, bands at 3 k-points): 4.2 min on 16 vCPUs (AMD EPYC).", "Our DFT code, r²SCAN single point, 2 runs (16 atoms): 15 s (24 k-points) and 38 s (96 k-points) on 4 vCPUs (AMD EPYC).", "Our DFT code, r²SCAN single point with band energies (16 atoms, 24 k-points, bands at 57 k-points): 16 s on 16 vCPUs (AMD EPYC).", "Our DFT code, r²SCAN single point with band energies, 2 runs (16 atoms): 25 s (24 k-points, bands at 11 k-points) and 28 s (54 k-points, bands at 4 k-points) on 4 vCPUs (AMD EPYC).", "Our DFT code, HSE06 single point with band energies (16 atoms, 3×3×3 k-mesh, bands at 3 k-points): 2.4 min on 16 vCPUs (AMD EPYC).", "Our DFT code, r²SCAN DFPT Γ-point phonons, permittivity and Born charges with their ground state (16 atoms, 24 k-points, further k-points of its own for the field's response): 1.7 min on 16 vCPUs (AMD EPYC).", "pydefect, finite-size charge corrections, 19 runs: 2 to 5 s each on 4 vCPUs (AMD EPYC), summing to 46 s.", "Its runs, timed or not, include those on the perfect crystal, and the semilocal search for the defect's structures."]}}